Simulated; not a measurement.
{"step": "SiBr3CH3* → SiBr2CH3* + Br*", "face": "ZrSi₂(021)", "about": "Part of a network of reactions for the thermal atomic layer deposition of ZrSi2 on itself. The slab was cut from the crystal at rev-vdW-DF2's lattice (a = 3.698, b = 14.789, c = 3.674 Å), and is 8.9 Å thick, with its lowest 56% of atoms held and Si outermost. In rev-vdW-DF2 it had the lowest surface energy, by only 2.8%, of 36 endings of 9 low-index faces that aren't polar, each in its smallest cell, at chemical potentials midway between those of the film's equilibria with its two neighbouring solids. In rev-vdW-DF2's tests of this slab with Cl, CO and an adatom, a finer k-mesh than the energies' moved an energy of adsorption by up to 0.02 eV (1.3%), a wider cell (where the site was the same) by 0.03 eV (2.3%), and more held layers by 0.10 eV (7.1%), where the percentages are of those energies' mean size. By rev-vdW-DF2's static energies this ending would take up more Si even at the film's Si-poor limit, so a lone fragment here binds to a face that would probably be partly covered.", "method": "Plane-wave PAW DFT in our DFT code. rev-vdW-DF2 made the structures and vibrations, from starts that learned potentials proposed, and r²SCAN+rVV10, optB88-vdW and RPBE are single points on those structures. optB88-vdW is close kin to rev-vdW-DF2, so their agreement shows little, and RPBE has no dispersion, so it binds large fragments too weakly. A star marks what is adsorbed. Each fragment is alone in its cell on a clean face, where a film that grows is crowded and rough. Energies are electronic, with no zero-point energy unless they say so. The slab is Zr18Si36, with its lowest 30 atoms held, in a cell of 0.92 nm² by 27.5 Å, with a dipole correction. Its k-mesh is 2×2 shifted for structures and 3×3 for energies, which are extrapolated from a Gaussian smearing of 0.2 eV. Each energy had a search for lower electronic states. rev-vdW-DF2's also tested for a magnet, and the other methods have spin only where it found one. Wavenumbers are with the slab held still, so by the reduced mass the stretch of a bond to one of its atoms is too low, by up to about half where that atom is much the lighter. Reactants and products are each at their lowest found, and apart, from runs that aren't among those timed here. For a metal complex that any cycle doses, a whole silane, H2, O2, O3 and N2O, that is only among the forms in which it lands from the gas. Free molecules and solids were relaxed in rev-vdW-DF2 too, in cells and meshes of their own, and each method has one cutoff for them and the slab. Atoms count as bonded within 1.22 times the sum of their covalent radii plus 0.1 Å, and hollows of different stacking aren't told apart.", "search": "The learned potential PET-MAD began 18 scans and 40 guesses with the bonds half made, and refined the lowest, which it also tried at 24 other places. Another learned potential climbed from 32 copies of the lowest tops. DFT tried 3 of the lowest paths, and a lower one may exist. Moves between sites and conformers are taken to be faster than the step. One calculator jumped between all these structures, which is the likely cause of any warning on its trajectory's energy.", "known_errors": ["Against 15 barriers of small molecules on Ru, Rh, Ir and NiAl, derived from measurements (three are those of functionals that match molecular beams, one of them RPBE), the mean absolute error was 0.41 eV (46% of the mean size) in rev-vdW-DF2, 0.50 (55%) in r²SCAN+rVV10, 0.35 (39%) in optB88-vdW and 0.16 (18%) in RPBE. On average rev-vdW-DF2 put the 7 from the gas 0.56 eV (77%) too low, the 5 splittings on the surface 0.29 eV (31%) too low and the 3 recombinations 0.28 eV (22%) too high. In rev-vdW-DF2, 29 differences between them of over 0.2 eV (0.87 on average) were 58% off, and 86% had the right sign. So rev-vdW-DF2 missed our pass mark (0.2 eV and 25%, with differences under 50% off and 85% right in sign). RPBE met it. Trends between faces are barely tested. No measured case had a halogen, a precursor or a large ligand, or was on Mo or a silicide.", "A random 162 steps were searched again on PET-MAD alone, about three times as hard and from another seed. In rev-vdW-DF2 its top was over 0.1 eV lower (about 14% of a typical barrier) in 24, and that much higher in 11. Only 10 of the lower ones were converged saddles that lead to the products, and those were at most 0.5 eV lower.", "As a test of the program alone, VASP made r²SCAN+rVV10 single points on the same structures for 1099 steps of smaller fragments without spin. Its barriers differed from our DFT code's by a mean 0.004 eV (0.6% of their mean size), and by at most 0.03."], "outcome": "The top is a saddle that was converged on DFT's forces, with a negative curvature along its mode. DFT relaxations from its two sides gave the structures before and after it. Those could stop at 0.05 eV/Å, so either may be a shelf and no true minimum. The saddle's mode hardly changes the reacting Si–Br distance, so it's mainly another motion, such as a turn, a slide or an approach to the slab.", "top_above_the_reactants_eV": {"rev-vdW-DF2": 0.17, "r²SCAN+rVV10": 0.21, "optB88-vdW": 0.21, "RPBE": 0.51, "range": "0.34 eV, 124% of their mean size (0.04 eV without RPBE)"}, "top_above_the_free_molecule_eV": {"rev-vdW-DF2": -0.34, "r²SCAN+rVV10": -0.3, "optB88-vdW": -0.41, "RPBE": 0.85, "range": "1.26 eV, 265% of their mean size (0.11 eV without RPBE)", "signs": "differ, but only by RPBE's"}, "reaction_energy_eV": {"rev-vdW-DF2": -1.71, "r²SCAN+rVV10": -1.86, "optB88-vdW": -1.64, "RPBE": -1.25, "range": "0.61 eV, 38% of their mean size (0.22 eV without RPBE)", "signs": "agree"}, "rates": {"about": "By transition-state theory, at kT/h over the highest in free energy of the top and the two sides, with no tunnelling, diffusion or count of equivalent paths. Where two fragments meet, a constant is per site, and is to be multiplied by both coverages. The adsorbate's atoms vibrate harmonically on a rigid slab, with imaginary modes and those under 50 cm⁻¹ raised to that, which understates the entropy of what is loosely bound.", "°C": [200, 300, 400], "forward": {"rev-vdW-DF2_zero_point_change_to_the_top_eV": -0.01, "rev-vdW-DF2_prefactor_over_the_top_at_300_°C_per_s": "1.2e+12", "log10_rate_constant_per_s": {"rev-vdW-DF2": [10.4, 10.7, 10.9], "r²SCAN+rVV10": [9.9, 10.3, 10.6], "optB88-vdW": [10.0, 10.3, 10.6], "RPBE": [6.7, 7.7, 8.3], "range": [3.7, 3.0, 2.6], "range_without_RPBE": [0.5, 0.4, 0.3]}}, "backward": {"rev-vdW-DF2_zero_point_change_to_the_top_eV": 0.0, "rev-vdW-DF2_prefactor_over_the_top_at_300_°C_per_s": "1.7e+12", "log10_rate_constant_per_s": {"rev-vdW-DF2": [-7.8, -4.3, -1.8], "r²SCAN+rVV10": [-9.8, -6.0, -3.3], "optB88-vdW": [-7.5, -4.0, -1.6], "RPBE": [-6.4, -3.2, -0.9], "range": [3.4, 2.8, 2.4], "range_without_RPBE": [2.3, 2.0, 1.7]}}, "from_the_gas": {"about": "Of an ideal gas that is trapped at every collision, and then either leaves or takes this step, on 15 sites a nm².", "collisions_per_site_and_s_at_10_Pa": [4800.0, 4400.0, 4000.0], "log10_chance_per_collision": {"rev-vdW-DF2": [-1.6, -2.1, -2.4], "r²SCAN+rVV10": [-2.1, -2.5, -2.7], "optB88-vdW": [-1.0, -1.5, -1.9], "RPBE": [-14.4, -12.6, -11.3], "range": [13.4, 11.1, 9.4], "range_without_RPBE": [1.1, 1.0, 0.8]}}}, "in_rev-vdW-DF2": {"apart": {"SiBr3CH3*": "no bond to the slab", "Br*": "Br to 1 Si and 1 Zr", "SiBr2CH3*": "Si to 1 Si; Br to 1 Zr"}, "along_the_path": {"before": {"eV_against_the_top_on_the_structures_mesh": -0.13, "parting_Si5–Br6_Å": 2.24, "bonded": "no bond to the slab"}, "top": {"eV_against_the_top_on_the_structures_mesh": 0.0, "parting_Si5–Br6_Å": 2.3, "bonded": "Br to 1 Zr (×2)"}, "after": {"eV_against_the_top_on_the_structures_mesh": -1.64, "parting_Si5–Br6_Å": 4.05, "bonded": "Si to 1 Si; Br to 1 Si and 1 Zr; Br to 1 Zr"}}, "at_the_top": {"bonds_to_the_slab_Å": {"Br6–Zr(s)": [3.15], "Br8–Zr(s)": [3.16]}, "own_bonds_Å": {"C1–H2": 1.1, "C1–H3": 1.1, "C1–H4": 1.1, "C1–Si5": 1.87, "Si5–Br6": 2.3, "Si5–Br7": 2.25, "Si5–Br8": 2.3}, "bader_charge_e": -0.13, "bader_charges_e": {"C1": -0.74, "H2": 0.05, "H3": 0.05, "H4": 0.05, "Si5": 2.37, "Br6": -0.63, "Br7": -0.64, "Br8": -0.63}, "work_function_eV": {"clean": 4.95, "with_it": 4.63}, "d_band_centre_of_the_bonded_atoms_when_clean_eV": 1.29, "largest_move_of_a_slab_atom_Å": 0.1, "wavenumbers_cm-1": "40i 25 25 43 54 63 107 112 136 143 173 192 271 374 376 693 780 796 1225 1382 1389 2936 3026 3029", "structure_Å": "C1 0.00 0.00 2.75; H2 -0.81 -0.52 2.21; H3 -0.28 0.15 3.80; H4 0.18 0.97 2.26; Si5 1.56 -1.03 2.68; Br6 3.49 -0.04 1.92; Br7 2.14 -1.41 4.82; Br8 1.39 -3.20 1.93; Zr(s) 3.85 -0.35 -1.20; Zr(s) 1.80 -3.41 -1.20"}}, "notes": ["SiBr3CH3* is taken as it lands from the gas, with no full bond from its Si to the slab. A form with one may be much lower, and may be the one in which it lands on another face.", "In RPBE the reactant lies above the free molecule at this structure, so that method's rates here mean little."], "run_times": ["a search for a fragment's poses with the learned potential PET-MAD (62 atoms): 282 s on 16 vCPUs (AMD EPYC).", "a search for a step's saddles with the learned potential PET-MAD (62 atoms): 738 s on 16 vCPUs (Intel Xeon).", "rev-vdW-DF2 search for a saddle and its ends in our DFT code, with the learned potential PET-MAD choosing the steps, 2 runs (62 atoms): 407 to 679 s each on 16 vCPUs (Intel Xeon).", "rev-vdW-DF2 relaxation of a slab in our DFT code (54 atoms): 18 s on 16 vCPUs (AMD EPYC).", "rev-vdW-DF2 single point on a slab in our DFT code, with a search for lower electronic states, 3 runs (54 to 62 atoms): 10 to 330 s each on 16 vCPUs (AMD EPYC, Intel Xeon).", "r²SCAN+rVV10 single point on a slab in our DFT code, with a search for lower electronic states, 2 runs (54 to 62 atoms): 84 to 227 s each on 16 vCPUs (AMD EPYC, Intel Xeon).", "optB88-vdW single point on a slab in our DFT code, with a search for lower electronic states, 2 runs (54 to 62 atoms): 45 to 75 s each on 16 vCPUs (Intel Xeon).", "RPBE single point on a slab in our DFT code, with a search for lower electronic states, 2 runs (54 to 62 atoms): 42 to 59 s each on 16 vCPUs (Intel Xeon).", "searches for saddles and their ends with a learned potential, and not DFT (62 atoms): 17 s on one shared H100.", "rev-vdW-DF2 force constants of an adsorbate by finite differences in our DFT code, 2 runs (62 atoms): 211 to 302 s each on 16 vCPUs (AMD EPYC, Intel Xeon)."]}